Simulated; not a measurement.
{"kind": "a ferroelectric domain wall's energy and its barrier to moving", "material": "HfO₂", "phase": "the polar orthorhombic phase (Pca2₁), with its long axis a, its polar and spacer layers of oxygen stacked along b, and its polar axis c. Its non-polar parent is taken as the cubic fluorite", "condition": "a bulk crystal strained across its polar axis, by +3% along a and 0% along b, with c relaxed, as in a film", "wall": "180° wall on (100), with the tetragonal pattern kept and the polar layers in register", "domains": "B is A under the operation (−a,b,−c) about a cation's site of the cubic fluorite. The tetragonal pattern is the oxygen columns' alternating shift along a.", "route": "As the wall moves, each oxygen stays within its own tetrahedron of cations.", "method": "Plane-wave PAW DFT at 0 K, with no applied field and no zero-point energy, in our DFT code, whose builds are named with the runs below. The main method is r²SCAN+rVV10, on whose forces the structures were relaxed. The periodic cell has 120 sites and two walls, and is 54 Å long. Its first two vectors are the single domain's, and its third was free, under that domain's own stress, so that the energies are enthalpies. The two domains were joined at a plane and relaxed, from 1 start. The learned potential PET-MAD then relaxed 15 shaken or shifted copies of one wall, and found no other low form that passed our tests. The step is a climbing elastic band of 11 images, on which one wall moves by 2.69 Å to its next like place, everywhere at once. PET-MAD relaxed 6 starting paths, and DFT 2 of them, with steps that the potential proposed. For those starts and steps, a rough term for long-range electric fields was added to the potential. All that was done again in r²SCAN and PBEsol, each from its own relaxed crystal. The values in LDA and HSE06 are single points on the main method's structures, stretched to each one's own lattice, which tend to agree better than separate relaxations would. Our DFT code's energies are on a 4×4×1 k-mesh through Γ, where the relaxations had it shifted, at a cutoff of 540 eV (510 in HSE06). Its search for lower electronic states was on for each of those points, which were closed shells, without spin. A real wall moves far more easily, by small nuclei and with the help of heat.", "numerical_checks": "In a few early wurtzites and PbTiO₃, VASP's wall energies and barriers on the same structures lay within 3% of these. In 19 walls a search three times as wide changed no energy by over 0.1%, and lowered no barrier by over 3.4 mJ/m² (7%). In short cells of 17 wurtzites and PbTiO₃ the RPA's wall energies lay 3 to 14% over r²SCAN's, and its barriers within 9%. In AgI, CuI and CuBr its energies were 25 to 290% higher, and its barriers up to 41%. In nine fluorites its energies lay within 3%, but for the Pbca wall's, which were about 10 mJ/m² (35 to 71%) lower, and its barriers were up to 54% higher. In longer cells GaN's values moved by under 1%, and the energy and barrier of PbTiO₃'s 90° wall by 1.5 and 11%.", "series": ["The 180° wall on (100), with the tetragonal pattern kept and the polar layers in register, moving so that each oxygen stays within its own tetrahedron of cations, in bulk HfO₂ that is strained across its polar axis, changing the strain along a"], "lab_check": "No measured wall energy, barrier or binding energy was found for HfO₂ or ZrO₂, so these values are unchecked. Of the first twelve 180° walls calculated in Hf₀.₅Zr₀.₅O₂, the main method's lowest is the one that is locally Pbca, which is the one that has been imaged (PMC8814215). That is a weak test, since earlier calculations agree. A preprint's line scans find more La at two of HfO₂'s walls than in the domains (arXiv:2603.15041), and our mark, set beforehand, was that La paired with a vacancy binds by over 0.05 eV at more than half of the walls. It does so at four of the six that were calculated, one of them by only 0.07 eV, and the other two give no binding, since the vacancy hops. That too is weak, as it tests only a sign, and our rule for telling a hop was settled after those runs.", "wall_energy_mJ_per_m2": {"r²SCAN+rVV10": 262.0, "r²SCAN": 228.2, "PBEsol": 230.8, "LDA": 272.2, "HSE06": 204.5}, "barrier_to_one_step_mJ_per_m2": {"r²SCAN+rVV10": 121.5, "r²SCAN": 119.5, "PBEsol": 127.0, "LDA": 140.1, "HSE06": 123.3}, "frame": "The wall lies in the xy plane, with the domain A above it and B below, and a step moves it upwards, so that B grows. From the non-polar parent, A's cations are shifted against its anions towards +x, and B's towards −x, and at a 90° wall both towards +z as well. A row is a line of atoms along x.", "in_r²SCAN+rVV10": {"single_domain": {"lattice_Å": {"a": 5.388, "b": 5.018, "c": 5.007}, "tensile_stress_GPa": {"a": 9.7, "b": 2.9, "c": 0.0}, "change_of_polarisation_as_the_wall_passes_by_Berry_phases_µC_per_cm2": 94.1}, "expansion_across_the_wall_pm": 6, "offset_of_A's_cation_lattice_from_B's_along_x_and_y_pm": [41, 32], "rows_across_the_wall": {"columns": "element, height above the wall (Å), shift along x (Å) from the middle of its four cations in the cubic parent", "rows": ["O -8.1 0.536", "O -8.1 -0.016", "O -5.4 0.519", "O -5.4 -0.024", "O -2.7 0.433", "O -2.7 -0.019", "O 0.0 0.000", "O 0.0 0.000", "O 2.7 -0.433", "O 2.7 0.018", "O 5.4 -0.519", "O 5.4 0.023", "O 8.1 -0.536", "O 8.1 0.016"]}, "bonds_and_charges": {"about": "An ion's neighbours are the counter-ions within 1.27 times the mean of its three shortest bonds.", "in_a_domain": {"O": {"least_and_most_Bader_charge": [-1.37, -1.36]}, "Hf": {"ions_by_number_of_neighbours": {"7": 4}, "shortest_mean_longest_bond_Å": [2.031, 2.16, 2.313], "least_and_most_Bader_charge": [2.73, 2.73]}}, "within_2.9_Å_of_the_wall": {"O": {"least_and_most_Bader_charge": [-1.38, -1.35]}, "Hf": {"ions_by_number_of_neighbours": {"7": 4}, "shortest_mean_longest_bond_Å": [2.022, 2.157, 2.361], "least_and_most_Bader_charge": [2.73, 2.73]}}, "the_same_at_the_top_of_the_step": {"Hf": {"ions_by_number_of_neighbours": {"6": 1, "7": 4, "8": 1}, "shortest_mean_longest_bond_Å": [2.012, 2.171, 2.47], "least_and_most_Bader_charge": [2.72, 2.74]}, "O": {"least_and_most_Bader_charge": [-1.38, -1.35]}}}, "step": {"wall's_area_in_the_cell_Å2": 25.1, "images'_energies_meV": [0, 6, 20, 60, 133, 181, 191, 147, 74, 30, 17, 4, 0], "share_of_the_step's_dipole_by_formal_charges": [0.0, 0.01, 0.03, 0.14, 0.29, 0.43, 0.53, 0.72, 0.86, 0.95, 0.97, 0.98, 1.0], "furthest_move": "O, by 0.74 Å"}}, "in_r²SCAN": {"lattice_Å": {"a": 5.404, "b": 5.03, "c": 5.028}, "tensile_stress_GPa": {"a": 8.7, "b": 2.6, "c": 0.0}, "change_of_polarisation_as_the_wall_passes_by_Berry_phases_µC_per_cm2": 87.3}, "in_PBEsol": {"lattice_Å": {"a": 5.385, "b": 5.018, "c": 5.003}, "tensile_stress_GPa": {"a": 9.2, "b": 2.8, "c": 0.0}, "change_of_polarisation_as_the_wall_passes_by_Berry_phases_µC_per_cm2": 95.0}, "band_edges": {"about": "On the k-mesh, with the potentials lined up in the middles of the domains.", "r²SCAN+rVV10": {"gap_of_a_single_domain_eV": 4.978, "gap_of_the_cell_with_walls_eV": 4.959, "shifts_of_its_valence_and_conduction_edges_eV": [0.03, 0.01]}, "HSE06": {"gap_of_a_single_domain_eV": 6.114, "gap_of_the_cell_with_walls_eV": 6.097, "shifts_of_its_valence_and_conduction_edges_eV": [0.03, 0.01]}}, "structure_in_r²SCAN+rVV10": {"about": "The atoms within 5.5 Å of the plane where the domains were joined, in Å.", "cell": [[5.007, 0.0, 0.0], [0.0, 5.018, 0.0], [0.0, 0.0, 54.01]], "atoms": ["O 3.522 3.765 -5.240", "O 1.555 1.412 -4.815", "Hf -0.207 2.412 -4.232", "Hf 2.290 -0.224 -3.879", "O 1.030 3.452 -2.875", "O 3.544 3.411 -2.523", "O 1.449 0.860 -2.165", "O 4.026 0.777 -3.300", "Hf -0.170 -0.273 -1.528", "Hf 2.301 2.419 -1.176", "O 1.234 3.899 -0.175", "O 3.770 3.627 0.176", "O 1.315 1.449 0.531", "O 3.690 1.060 -0.529", "Hf 0.168 2.781 1.530", "Hf 2.704 0.089 1.178", "O 1.461 4.115 2.524", "O 3.975 4.074 2.876", "O 0.978 1.732 3.301", "O 3.556 1.648 2.166", "Hf 0.205 0.096 4.233", "Hf 2.715 2.732 3.881", "O 1.483 3.761 5.242", "O 3.449 1.095 4.816"]}, "run_times": ["r²SCAN+rVV10 relaxation of the unit cell in our DFT code, with starts or steps proposed by the learned potential PET-MAD, and its Berry phases, 2 runs (12 atoms): 73 to 79 s each on 8 vCPUs (AMD EPYC).", "r²SCAN+rVV10 relaxations and elastic bands of a clean wall in our DFT code, with starts or steps proposed by the learned potential PET-MAD and a rough term for long-range fields (120 atoms): 7,934 s on 16 vCPUs (Intel Xeon).", "r²SCAN+rVV10 elastic band in our DFT code, repeated with more images, with starts or steps proposed by the learned potential PET-MAD (120 atoms): 6,386 s on 16 vCPUs (Intel Xeon).", "r²SCAN+rVV10 single points in our DFT code, with a search for lower electronic states (120 atoms): 1,256 s on 16 vCPUs (Intel Xeon).", "LDA relaxation of the unit cell in our DFT code, with starts or steps proposed by the learned potential PET-MAD, and its Berry phases, 2 runs (12 atoms): 55 to 171 s each on 8 vCPUs (AMD EPYC, Intel Xeon).", "LDA single points in our DFT code, with a search for lower electronic states (120 atoms): 250 s on 16 vCPUs (AMD EPYC).", "HSE06 relaxation of the unit cell in our DFT code, with starts or steps proposed by the learned potential PET-MAD, 2 runs (12 atoms): 63 to 135 s each on 8 vCPUs (AMD EPYC).", "HSE06 single points in our DFT code, with a search for lower electronic states (120 atoms): 9,772 s on 32 vCPUs (Intel Xeon).", "r²SCAN relaxation of the unit cell in our DFT code, with starts or steps proposed by the learned potential PET-MAD, and its Berry phases, 2 runs (12 atoms): 61 to 83 s each on 8 vCPUs (AMD EPYC).", "r²SCAN relaxations and elastic bands of a clean wall in our DFT code, with starts or steps proposed by the learned potential PET-MAD and a rough term for long-range fields (120 atoms): 8,770 s on 16 vCPUs (Intel Xeon).", "r²SCAN single points in our DFT code, with a search for lower electronic states (120 atoms): 930 s on 16 vCPUs (Intel Xeon).", "PBEsol relaxation of the unit cell in our DFT code, with starts or steps proposed by the learned potential PET-MAD, and its Berry phases, 2 runs (12 atoms): 63 to 91 s each on 8 vCPUs (AMD EPYC).", "PBEsol relaxations and elastic bands of a clean wall in our DFT code, with starts or steps proposed by the learned potential PET-MAD and a rough term for long-range fields (120 atoms): 8,954 s on 16 vCPUs (AMD EPYC).", "PBEsol elastic band in our DFT code, repeated with more images, with starts or steps proposed by the learned potential PET-MAD (120 atoms): 3,034 s on 16 vCPUs (Intel Xeon).", "PBEsol single points in our DFT code, with a search for lower electronic states (120 atoms): 252 s on 16 vCPUs (AMD EPYC)."]}